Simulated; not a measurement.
{"formula": "La3Rh4Ga4", "space_group": "I-43m", "property": "relaxed structure and formation energy", "method": {"name": "r²SCAN", "program": "dft", "known_error": "On alloys and other crystals with few anions or none in our tests, it missed measured formation enthalpies by 0.05 eV per atom and volumes by 1.5% on average. Its competing phases and elements may have used any of our builds. Put on one zero, their energies agreed within 0.13 meV per atom in nine of ten, but about one magnetic run in fifty ended in another state."}, "notes": ["A learned potential took the relaxation's first steps, and DFT finished it. No distortion of lower symmetry was looked for, except any that an order of spins or orbitals brings, so the crystal may be unstable against one.", "The hull is built from a list of measured and predicted phases of these elements, in the same method. Most of those were relaxed by a learned potential and then loosely by DFT, which in a few left the potential's cell as it was.", "In our tests the cohesive energies of 22 transition metals missed by 0.4 eV per atom on average, and a compound carries its elements' errors in proportion.", "The states at the Fermi level are averaged over about 0.1 eV.", "The formation energy is relative to double hcp La, fcc Rh and α-Ga.", "Our list of phases has no other structure of this formula, so none was compared."], "structure": {"cell": {"a": 7.694}, "sites": [["La", "6b", 0, 0.5, 0.5], ["Rh", "8c", 0.129, 0.129, 0.129], ["Ga", "8c", 0.3088, 0.3088, 0.3088]], "relaxed_in": "r²SCAN", "before_relaxation": {"source": "a calculated one from the Alexandria database", "space_group": "I-43m", "cell": {"a": 7.739}, "sites": [["La", "6b", 0, 0.5, 0.5], ["Rh", "8c", 0.1289, 0.1289, 0.1289], ["Ga", "8c", 0.3086, 0.3086, 0.3086]]}}, "values": {"formation_energy_eV_per_atom": -0.844, "energy_above_hull_meV_per_atom": 46, "cohesive_energy_eV_per_atom": 4.93, "band_gap_eV": 0.0, "states_at_fermi_level_per_eV_per_atom": 0.65, "unenhanced_sommerfeld_coefficient_mJ_per_K2_per_mol_of_atoms": 1.53, "density_g_per_cm3": 8.07, "volume_Å3_per_atom": 20.7, "magnetic_order": "none", "dimensions_of_bonding": 3, "is_polar": false, "nearest_neighbours_Å": {"Rh–Ga": 2.4, "La–Ga": 3.16}, "neighbours": {"La": "8 Ga (4 at 3.16 and 4 at 3.67 Å), 4 Rh at 3.18 Å and 4 La at 3.85 Å", "Rh": "4 Ga (1 at 2.40 and 3 at 2.55 Å), 3 Rh at 2.81 Å and 3 La at 3.18 Å", "Ga": "4 Rh (1 at 2.40 and 3 at 2.55 Å) and 6 La (3 at 3.16 and 3 at 3.67 Å)"}, "lowest_mixture_of_other_formulas": [{"formula": "LaRhGa", "space_group": "Pnma", "share_of_atoms": 0.545, "formation_energy_eV_per_atom": -0.883, "structure_is_by_analogy": true}, {"formula": "LaRh2Ga2", "space_group": "I4/mmm", "share_of_atoms": 0.455, "formation_energy_eV_per_atom": -0.9, "structure_is_from": "OQMD"}], "energy_above_that_mixture_meV_per_atom": 46}, "notes_on_the_results": {"notes": ["No lower state came from starting with parallel or opposed spins."]}, "run_times": {"relaxation_and_ground_state": ["The learned potential PET-MAD, first guess at the structure, which DFT may not use (11 atoms): 12 s on 4 vCPUs (Intel Xeon).", "r²SCAN single point, 7 runs (11 atoms): from 7 s (6×6×6 k-mesh, light settings) to 30 s (6×6×6 k-mesh, spin-polarised, light settings) on 4 vCPUs, summing to 2.1 min.", "r²SCAN single point, 2 runs (22 atoms, 108 k-points, spin-polarised, light settings): 13 to 16 s each on 16 vCPUs (AMD EPYC).", "r²SCAN relaxation (11 atoms, 6×6×6 k-mesh, 4 steps): 14 s on 4 vCPUs (AMD EPYC).", "r²SCAN single point with band energies (11 atoms, 6×6×6 k-mesh, bands at 50 k-points): 27 s on 4 vCPUs (AMD EPYC).", "Together these used 20 vCPU-minutes."]}}